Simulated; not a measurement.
{"formula": "Rh4PdB2", "space_group": "Ima2", "property": "plasma frequency and Fermi velocity", "method": {"name": "r²SCAN", "program": "The DFT code and BoltzTraP2 26.3.1", "known_error": "In our tests on 28 metals, its plasma frequencies missed the measured ones by 13% in the median and were mostly too high, most of all in the magnets Fe and FeSn, at 1.7 and 2.6 times the measured."}, "notes": ["BoltzTraP2 interpolated the bands from 4098 irreducible k-points. The sums over the Fermi surface are at 300 K, without spin–orbit coupling. The plasma frequency is Drude's, unscreened. All electrons are taken to have one mean free path λ, which isn't calculated. Correlations that make electrons heavier are left out.", "These are the figures of the magnetic order that is given, and can change much with that order."], "caution": "The crystal's structure or ground state is in some doubt; see the notes after the results.", "values": {"plasma_frequency_eV": 3.18, "rms_fermi_velocity_1e5_m_per_s": 2.24, "resistivity_times_mean_free_path_1e-16_ohm_m2": 12.5, "lowest_plasma_frequency_eV": 2.67, "highest_plasma_frequency_eV": 3.88, "resistivity_times_mean_free_path_along_best_axis_1e-16_ohm_m2": 9.42, "resistivity_times_mean_free_path_along_worst_axis_1e-16_ohm_m2": 15.3, "spin_polarisation_of_current_percent": 16}, "structure": {"cell": {"a": 5.631, "b": 12.555, "c": 4.817}, "sites": [["Rh", "4b", 0.25, 0.003, 0], ["Rh", "4b", 0.25, 0.6075, 0.0005], ["Rh", "8c", 0.013, 0.1871, 0.0043], ["Pd", "4b", 0.25, 0.1139, 0.5121], ["B", "4a", 0, 0, 0.3208], ["B", "4b", 0.25, 0.7488, 0.2553]], "relaxed_in": "r²SCAN", "starting_structure": "a calculated one from the Alexandria database"}, "ground_state": {"method": "r²SCAN", "program": "dft", "energy_above_hull_meV_per_atom": 99, "magnetic_order": "ferromagnetic", "kind_of_order_is_decided_in_this_method": false}, "notes_on_the_results": {"notes": ["The plasma frequency is 3.88 eV along a, 2.86 along b and 2.67 along c, with a root mean square of 3.18.", "The resistivity times λ is 9.42 × 10⁻¹⁶ Ω m² along a, 14.6 along c and 15.3 along b, with a harmonic mean of 12.5.", "The mean plasma frequency is 2.42 eV for the majority spin and 2.06 eV for the minority spin, which add in squares. In these sums the two spins have 0.43 and 0.51 states per eV and atom, with root-mean-square velocities of 2.51 and 1.98 × 10⁵ m/s. With one relaxation time, the current's spin polarisation is 16%, in favour of the majority spin.", "The remaining notes are on the crystal's structure and ground state.", "The magnetic order is undecided, since the lowest states are too close to rank with confidence. DFT often gives a metal weak moments that the real one lacks, so this one's may not be real."]}, "run_times": {"this_property": ["r²SCAN single point with band energies, 22 runs (14 atoms, 480 k-points, spin-polarised): from 47 s to 2.3 min (both of those: bands at 320 k-points) on 16 vCPUs, summing to 32 min.", "BoltzTraP2, band interpolation and Boltzmann transport, 4 runs (14 atoms): from 8 s (22 bands, 93 irreducible k-points) to 19 s (23 bands, 1,376 irreducible k-points) on 4 vCPUs (AMD EPYC), summing to 50 s.", "BoltzTraP2, band interpolation and Boltzmann transport (14 atoms, 23 bands, 4,098 irreducible k-points): 73 s on 32 vCPUs (AMD EPYC).", "Together these used 9.2 vCPU-hours."]}}